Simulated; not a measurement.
{"material": "amorphous SiO₂/largely crystalline HfO₂ with an oxide layer of 75% Pr and 25% Sr", "family": "dipole layers between amorphous silica and largely crystalline hafnia", "design": {"dopant": "Sr", "codopant": "Pr", "share": 75}, "added_cations_1e14_per_cm2": {"Pr": 5.44, "Sr": 1.81}, "method": "Learned potentials made this structure. NEP89 quenched the two films, and PET-MAD relaxed them, and then, with every mass set to 25 u, melted the middle of the stack at 5000 K, held it at 3200 K for 4.5 ps, cooled it to 1400 K in 9 ps and then to 100 K, and relaxed it. r²SCAN in our DFT code at 500 eV (PAW, Γ point, dipole correction) then relaxed it for up to 12 steps, towards 0.12 eV/Å. Atoms tagged 0 stayed where the potentials put them, and those tagged 2 moved as one body. The undoped stacks' and crystalline oxides' values were calculated beforehand in our DFT code, with the same PAW files. A threshold shift is the vacuum step of a blank, which is the same stack with a layer of HfO₂, less this stack's. The learned potential is poor for open 4f shells, so it melted La in place of Pr, and only the DFT relaxation tells the two apart. There Pr is trivalent, with its 4f electrons held in the core, so their levels are left out of the gap.", "check_against_measurements": "This method missed its check: for six elements, differences between mean shifts were 0.32 V off, where 0.25 was allowed and predicting no change gives 0.44. That supports a large change's direction, and not its size. The other quantities are unchecked. No measured shift was compared for Pr. Measured with Sr alone, in other stacks: the most negative of five caps of unknown dose (Kirsch et al., Applied Physics Letters, 2008), whose shifts were 0.25 to 0.6 V in size (Sivasubramani et al., VLSI Symposium 2007).", "limits": "There is no silicon channel, gate metal or fixed charge, and the layer was put at the interface by hand. The potentials have no explicit long-range electrostatics. PET-MAD's energies favour large dipoles more than r²SCAN's do, so it probably exaggerates differences between layers. The slab's free faces can set its gap. The melt's height is fixed by an assumed volume for each oxide, which the added thickness mostly repeats.", "note": "This is one small glass. Its step scatters from glass to glass by 0.6 to 1.2 V, depending on the layer, so only the mean of many is a prediction. A state's shares are as our DFT code divides it among the atoms, and another division would give other shares.", "caution": "Some of these results are doubtful; see the notes after them.", "zero_of_the_shifts": "The blank only adds HfO₂ to HfO₂, which should shift nothing, yet its vacuum step lies 0.26 ± 0.05 V from that of the stack with no layer, for an unknown cause. So the zero of these shifts is unsure by about that much, and those from the blank were mostly more negative than the measured ones.", "threshold_shift_of_all_cells_V": {"mean": -0.801, "standard_error": 0.067, "cells": 128, "mean_from_the_stack_with_no_layer": -0.536}, "r2SCAN": {"vacuum_step_hafnia_less_silica_eV": -0.94, "slab_gap_eV": 4.142, "highest_filled_state_shares": {"Si": 0.03, "O": 0.96, "Hf": 0.0, "Pr": 0.01, "Sr": 0.0}, "lowest_empty_state_shares": {"Si": 0.0, "O": 0.39, "Hf": 0.44, "Pr": 0.16, "Sr": 0.0}, "threshold_shift_V": -0.665, "largest_force_left_eV_per_angstrom": 0.128, "dopants": {"Pr": {"effective_coordination_number": 5.47, "oxygen_bond_angstrom": 2.438, "share_of_its_oxygens_on_Si": 0.56, "share_of_its_oxygens_on_Hf": 0.56}, "Sr": {"effective_coordination_number": 5.23, "oxygen_bond_angstrom": 2.547, "share_of_its_oxygens_on_Si": 0.69, "share_of_its_oxygens_on_Hf": 0.54}}, "Si_O_Si_bridges": 39, "oxygens_on_one_Si": 18, "O_O_bonds": 0}, "structure_from_the_learned_potentials": {"cell_angstrom": [10.5, 10.5, 30.0], "elements": "Si Si O O Si O O Si O Si Si Si O O O O Si Si O O O O Si O O O O O Si O Si O O O O O Si O Si O Si O O O O O O O O O Si O Si Si Si Si O Si O O O O O Si Si O O O O O O Si O Hf O Hf O O O O O O O O O Hf O Hf Hf O O O O O O Hf Hf O Hf Hf O O O O O O Hf Hf O Hf Hf Hf O O Hf O Hf O O Hf O Hf O O Hf Hf O Hf O O O O O O Hf O O O O Hf O Hf O O Pr O Pr O O O Sr O O O O Pr O O Pr Pr Sr O Pr", "tags": "0110000100011010001011010101101001010110101110000001011100011110110101012221211111212112122112121111211222211121222122222222121122211122112211111111111111111111111", "positions_angstrom": [[4.136, 7.156, 6.631], [0.704, 0.208, 14.758], [7.519, 3.68, 11.659], [8.192, 3.64, 8.949], [0.783, 10.255, 6.283], [3.46, 0.611, 9.315], [5.888, 6.121, 8.849], [4.459, 6.922, 12.198], [10.328, 5.417, 8.227], [1.398, 2.364, 6.776], [1.23, 7.497, 6.202], [9.144, 8.737, 13.399], [2.233, 10.321, 15.185], [1.045, 3.868, 6.352], [2.615, 2.729, 10.396], [9.166, 0.664, 9.148], [3.33, 0.616, 7.707], [4.938, 7.411, 9.246], [8.534, 9.953, 12.56], [4.761, 0.127, 7.168], [0.646, 1.535, 13.874], [9.722, 7.574, 12.35], [5.347, 4.935, 7.827], [3.384, 0.595, 11.921], [4.253, 4.158, 8.736], [2.832, 6.751, 12.596], [7.31, 9.97, 7.384], [1.196, 6.478, 10.301], [8.836, 7.118, 11.032], [4.71, 5.647, 6.511], [8.607, 3.967, 10.449], [0.608, 2.029, 8.157], [0.932, 1.259, 5.647], [1.014, 0.795, 10.474], [3.703, 7.352, 8.189], [3.253, 5.136, 10.855], [5.804, 9.42, 7.452], [5.08, 3.263, 11.086], [9.44, 5.38, 15.962], [8.168, 1.87, 7.002], [10.422, 1.604, 9.601], [9.794, 10.191, 6.879], [0.061, 9.273, 14.179], [5.719, 3.574, 13.709], [5.135, 7.965, 13.205], [0.265, 6.257, 5.758], [1.03, 7.616, 7.831], [5.348, 8.243, 6.384], [2.071, 10.156, 7.301], [5.714, 8.797, 8.956], [7.937, 3.423, 7.375], [9.835, 2.839, 10.613], [8.584, 0.428, 7.626], [2.635, 1.097, 10.632], [3.807, 3.78, 10.228], [1.92, 5.743, 11.562], [6.418, 3.913, 7.199], [10.377, 4.962, 6.665], [2.784, 7.264, 5.774], [4.438, 7.602, 10.739], [9.507, 7.607, 9.602], [9.047, 5.456, 10.851], [10.445, 0.474, 16.212], [0.256, 6.779, 8.996], [5.962, 4.022, 12.229], [8.09, 8.13, 14.481], [2.973, 2.084, 7.078], [7.359, 7.655, 11.205], [0.846, 8.879, 5.431], [1.076, 4.774, 12.478], [8.918, 4.305, 6.42], [6.91, 1.294, 15.223], [3.506, 0.214, 24.504], [10.126, 7.211, 23.041], [5.992, 1.962, 22.741], [9.159, 5.426, 20.361], [5.99, 5.461, 22.748], [6.017, 7.305, 17.299], [1.853, 0.998, 19.947], [7.413, 4.567, 20.031], [8.73, 1.674, 18.885], [2.824, 2.847, 16.774], [0.741, 8.96, 22.749], [7.644, 0.491, 16.488], [0.738, 5.462, 22.754], [0.783, 7.13, 18.305], [6.694, 3.439, 17.932], [2.213, 1.962, 24.133], [9.187, 1.903, 16.896], [8.754, 3.71, 24.51], [8.715, 1.967, 22.545], [2.412, 6.833, 19.484], [9.847, 0.084, 20.882], [3.468, 1.969, 22.549], [8.142, 6.845, 19.176], [10.126, 3.712, 23.038], [4.843, 3.196, 17.108], [9.366, 5.258, 14.372], [3.944, 7.105, 17.497], [10.443, 1.802, 20.032], [5.991, 8.961, 22.746], [7.095, 9.384, 19.773], [2.005, 8.327, 17.163], [3.466, 8.96, 22.552], [3.504, 3.711, 24.507], [8.712, 5.461, 22.553], [2.212, 5.46, 24.138], [5.182, 9.046, 20.163], [4.739, 5.52, 18.795], [8.953, 8.827, 20.292], [2.212, 8.96, 24.136], [3.446, 2.09, 20.406], [8.754, 0.214, 24.5], [8.753, 7.211, 24.511], [7.461, 8.96, 24.134], [10.02, 7.208, 20.942], [10.129, 0.212, 23.032], [6.313, 3.71, 24.559], [3.463, 5.461, 22.551], [7.463, 1.962, 24.13], [3.503, 7.211, 24.506], [4.879, 0.212, 23.035], [6.316, 0.213, 24.559], [1.063, 3.71, 24.565], [1.461, 3.986, 17.754], [7.461, 5.46, 24.136], [10.302, 6.719, 16.422], [6.755, 5.548, 18.232], [1.066, 0.212, 24.559], [1.063, 7.214, 24.569], [6.313, 7.212, 24.562], [4.164, 8.994, 18.503], [10.114, 8.79, 18.653], [2.436, 3.826, 19.621], [4.875, 3.711, 23.034], [8.715, 8.958, 22.551], [4.703, 3.693, 20.954], [0.044, 5.281, 18.839], [0.741, 1.963, 22.746], [4.876, 7.209, 23.035], [5.14, 5.003, 16.385], [3.586, 5.512, 20.401], [4.826, 7.2, 20.914], [10.046, 3.586, 20.89], [9.888, 3.358, 13.296], [8.179, 2.383, 15.076], [2.246, 0.144, 17.598], [5.496, 5.631, 12.26], [2.2, 5.743, 17.104], [4.766, 0.377, 20.9], [8.157, 8.599, 16.922], [4.56, 1.943, 18.781], [0.517, 2.135, 18.102], [10.124, 3.927, 16.491], [5.483, 1.855, 15.862], [1.806, 7.467, 14.942], [3.926, 7.288, 15.522], [7.946, 5.603, 16.549], [6.148, 6.339, 14.866], [6.78, 2.348, 19.989], [3.868, 1.646, 13.966], [6.32, 0.539, 13.924], [6.391, 9.618, 12.041]]}, "structure_after_r2SCAN": {"cell_angstrom": [10.5, 10.5, 30.0], "elements": "Si Si O O Si O O Si O Si Si Si O O O O Si Si O O O O Si O O O O O Si O Si O O O O O Si O Si O Si O O O O O O O O O Si O Si Si Si Si O Si O O O O O Si Si O O O O O O Si O Hf O Hf O O O O O O O O O Hf O Hf Hf O O O O O O Hf Hf O Hf Hf O O O O O O Hf Hf O Hf Hf Hf O O Hf O Hf O O Hf O Hf O O Hf Hf O Hf O O O O O O Hf O O O O Hf O Hf O O Pr O Pr O O O Sr O O O O Pr O O Pr Pr Sr O Pr", "tags": "0110000100011010001011010101101001010110101110000001011100011110110101012221211111212112122112121111211222211121222122222222121122211122112211111111111111111111111", "positions_angstrom": [[4.136, 7.156, 6.631], [0.729, 0.161, 14.715], [7.611, 3.582, 11.694], [8.192, 3.64, 8.949], [0.783, 10.255, 6.283], [3.46, 0.611, 9.315], [5.888, 6.121, 8.849], [4.531, 6.75, 12.21], [10.328, 5.417, 8.227], [1.398, 2.364, 6.776], [1.23, 7.497, 6.202], [9.224, 8.731, 13.318], [2.245, 10.188, 15.16], [1.045, 3.868, 6.352], [2.68, 2.679, 10.489], [9.166, 0.664, 9.148], [3.33, 0.616, 7.707], [4.938, 7.411, 9.246], [8.559, 9.906, 12.465], [4.761, 0.127, 7.168], [0.796, 1.525, 13.875], [9.747, 7.52, 12.31], [5.347, 4.935, 7.827], [3.402, 0.458, 11.909], [4.253, 4.158, 8.736], [2.886, 6.686, 12.615], [7.31, 9.97, 7.384], [1.241, 6.447, 10.282], [8.834, 7.064, 11.023], [4.71, 5.647, 6.511], [8.644, 3.926, 10.446], [0.608, 2.029, 8.157], [0.932, 1.259, 5.647], [1.036, 0.752, 10.455], [3.703, 7.352, 8.189], [3.288, 5.058, 10.931], [5.804, 9.42, 7.452], [5.248, 3.268, 10.85], [9.576, 5.33, 15.758], [8.168, 1.87, 7.002], [10.445, 1.574, 9.6], [9.794, 10.191, 6.879], [0.182, 9.256, 13.993], [5.621, 3.054, 13.462], [5.25, 7.822, 13.157], [0.265, 6.257, 5.758], [1.03, 7.616, 7.831], [5.348, 8.243, 6.384], [2.071, 10.156, 7.301], [5.714, 8.797, 8.956], [7.937, 3.423, 7.375], [9.881, 2.812, 10.604], [8.584, 0.428, 7.626], [2.653, 1.038, 10.655], [3.847, 3.739, 10.218], [1.926, 5.704, 11.573], [6.418, 3.913, 7.199], [10.377, 4.962, 6.665], [2.784, 7.264, 5.774], [4.485, 7.475, 10.759], [9.506, 7.59, 9.605], [9.066, 5.417, 10.825], [10.292, 0.335, 16.043], [0.256, 6.779, 8.996], [6.004, 3.819, 12.172], [8.239, 8.151, 14.482], [2.973, 2.084, 7.078], [7.345, 7.552, 11.207], [0.846, 8.879, 5.431], [1.042, 4.769, 12.487], [8.918, 4.305, 6.42], [6.869, 1.147, 15.157], [3.796, -0.094, 24.278], [10.416, 6.903, 22.815], [6.282, 1.654, 22.515], [9.419, 5.121, 20.194], [6.28, 5.153, 22.522], [6.213, 7.119, 17.328], [2.066, 0.783, 19.568], [7.725, 4.183, 19.824], [8.867, 1.34, 18.754], [2.975, 2.667, 16.575], [1.031, 8.652, 22.522], [7.585, 0.457, 16.494], [1.028, 5.154, 22.528], [1.028, 6.925, 18.127], [6.896, 3.23, 17.685], [2.503, 1.654, 23.907], [9.181, 1.822, 16.76], [9.044, 3.402, 24.283], [9.005, 1.659, 22.319], [2.658, 6.6, 19.328], [10.156, -0.245, 20.667], [3.758, 1.661, 22.323], [8.205, 6.627, 19.348], [10.416, 3.404, 22.812], [4.973, 3.218, 16.958], [9.004, 5.203, 14.26], [4.14, 6.916, 17.343], [10.602, 1.51, 19.786], [6.281, 8.653, 22.52], [7.346, 9.232, 19.569], [2.263, 8.193, 17.108], [3.756, 8.652, 22.326], [3.794, 3.403, 24.281], [9.002, 5.153, 22.326], [2.502, 5.152, 23.912], [5.474, 8.775, 19.979], [4.915, 5.113, 18.509], [9.166, 8.496, 20.13], [2.502, 8.652, 23.91], [3.615, 1.866, 20.2], [9.045, -0.094, 24.273], [9.043, 6.903, 24.285], [7.751, 8.652, 23.908], [10.354, 6.908, 20.723], [10.419, -0.096, 22.806], [6.603, 3.402, 24.333], [3.753, 5.153, 22.325], [7.753, 1.654, 23.903], [3.793, 6.903, 24.28], [5.169, -0.096, 22.808], [6.606, -0.095, 24.333], [1.353, 3.402, 24.339], [1.594, 3.799, 17.512], [7.751, 5.152, 23.91], [10.63, 6.562, 16.075], [6.998, 5.357, 18.187], [1.356, -0.096, 24.333], [1.353, 6.906, 24.342], [6.603, 6.904, 24.335], [4.431, 8.858, 18.344], [10.201, 8.438, 18.429], [2.637, 3.598, 19.406], [5.165, 3.403, 22.808], [9.005, 8.65, 22.325], [4.951, 3.397, 20.719], [0.188, 5.091, 18.562], [1.031, 1.655, 22.52], [5.166, 6.901, 22.809], [5.395, 4.857, 16.029], [3.815, 5.232, 20.178], [5.122, 6.876, 20.652], [10.364, 3.3, 20.678], [9.874, 3.289, 13.315], [8.161, 2.195, 14.904], [2.934, 0.007, 17.456], [5.542, 5.432, 12.396], [2.432, 5.563, 16.966], [5.04, 0.122, 20.676], [8.255, 8.666, 16.893], [4.673, 1.649, 18.55], [0.526, 2.093, 17.885], [10.285, 3.831, 16.086], [5.456, 1.733, 15.778], [1.996, 7.618, 14.828], [4.174, 7.275, 15.445], [8.26, 5.626, 16.656], [6.466, 6.422, 14.771], [6.88, 1.976, 19.702], [3.734, 1.596, 13.967], [6.296, 0.224, 13.977], [6.366, 9.541, 12.02]]}, "notes_on_the_results": {"known_limit": "Where our DFT code holds a lanthanide's 4f shell in the core, it uses pslibrary's PAW files with an added f projector. That projector was set by agreement with VASP, so a repeat in VASP isn't wholly independent. "}, "run_times": ["melt and quench of 2 cells with the learned potential PET-MAD, 64 runs (163 atoms): 2,326 to 5,967 s each on 4 vCPUs (AMD EPYC, Intel Xeon).", "r²SCAN relaxation in our DFT code, 128 runs (163 atoms): 181 to 1,067 s each on 16 vCPUs (AMD EPYC, Intel Xeon).", "HSE06 single point in our DFT code, 4 runs (163 atoms): 485 to 1,467 s each on 16 vCPUs (AMD EPYC, Intel Xeon)."]}